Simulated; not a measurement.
{"formula": "Rb3Cu2Br2Cl5", "space_group": "I4/mmm", "property": "relaxed structure and formation energy", "method": {"name": "r²SCAN+rVV10", "program": "dft"}, "notes": ["A learned potential took the relaxation's first steps, and DFT finished it. No distortion of lower symmetry was looked for, except any that an order of spins or orbitals brings, so the crystal may be unstable against one.", "The hull is built from a list of measured and predicted phases of these elements, in the same method. Most of those were relaxed by a learned potential and then loosely by DFT, which in a few left the potential's cell as it was.", "In our tests the cohesive energies of 22 transition metals missed by 0.4 eV per atom on average, and a compound carries its elements' errors in proportion.", "The states at the Fermi level are averaged over about 0.1 eV.", "A label such as Rb1 counts that element's sites, in the structure's order.", "The formation energy is relative to bcc Rb, fcc Cu, solid Br₂ and Cl₂ molecules.", "Our list of phases has no other structure of this formula, so none was compared.", "Without a U, r²SCAN+rVV10 can turn an insulating oxide or halide with moments into a metal.", "r²SCAN+rVV10 can give a metal moments that are too large, or that the real one lacks, and can choose the wrong order."], "structure": {"cell": {"a": 4.893, "c": 25.805}, "sites": [["Rb", "2a", 0, 0, 0], ["Rb", "4e", 0, 0, 0.1766], ["Cu", "4e", 0, 0, 0.4076], ["Br", "4e", 0, 0, 0.3097], ["Cl", "2b", 0, 0, 0.5], ["Cl", "8g", 0, 0.5, 0.0903]], "relaxed_in": "r²SCAN+rVV10", "before_relaxation": {"source": "a calculated one from the Alexandria database", "space_group": "I4/mmm", "cell": {"a": 4.99, "c": 26.436}, "sites": [["Rb", "2a", 0, 0, 0], ["Rb", "4e", 0, 0, 0.1759], ["Cu", "4e", 0, 0, 0.4088], ["Br", "4e", 0, 0, 0.312], ["Cl", "2b", 0, 0, 0.5], ["Cl", "8g", 0, 0.5, 0.0896]]}}, "values": {"formation_energy_eV_per_atom": -1.481, "energy_above_hull_meV_per_atom": 17, "cohesive_energy_eV_per_atom": 3.17, "band_gap_eV": 0.0, "states_at_fermi_level_per_eV_per_atom": 0.2, "unenhanced_sommerfeld_coefficient_mJ_per_K2_per_mol_of_atoms": 0.48, "density_g_per_cm3": 3.87, "volume_Å3_per_atom": 25.75, "magnetic_order": "antiferromagnetic", "kind_of_order_is_decided_in_this_method": true, "net_moment_μB_per_formula_unit": 0.0, "dimensions_of_bonding": 3, "is_polar": false, "nearest_neighbours_Å": {"Cu–Cl": 2.39, "Cu–Br": 2.53, "Rb–Cl": 3.31}, "neighbours": {"Rb1": "12 Cl (8 at 3.38 and 4 at 3.46 Å) [RbCl₁₂ cuboctahedron]", "Rb2": "4 Cl at 3.31 Å and 5 Br (1 at 3.44 and 4 at 3.48 Å)", "Cu": "5 Cl (1 at 2.39 and 4 at 2.45 Å) and 1 Br at 2.53 Å [CuCl₅Br octahedron]", "Br": "1 Cu at 2.53 Å and 5 Rb (1 at 3.44 and 4 at 3.48 Å)", "Cl1": "2 Cu at 2.39 Å (180° apart) and 4 Rb at 3.46 Å", "Cl2": "2 Cu at 2.45 Å (177° apart) and 4 Rb (2 at 3.31 and 2 at 3.38 Å)"}, "lowest_mixture_of_other_formulas": [{"formula": "Rb2CuBr2Cl2", "space_group": "Cmce", "share_of_atoms": 0.583, "formation_energy_eV_per_atom": -1.53, "structure_is_from": "the Materials Project"}, {"formula": "RbCuCl3", "space_group": "I4/mcm", "share_of_atoms": 0.417, "formation_energy_eV_per_atom": -1.451, "structure_is_from": "the Materials Project"}], "energy_above_that_mixture_meV_per_atom": 17}, "notes_on_the_results": {"notes": ["Through its 1 Br and 5 Cl, Cu shares corners with 5 Cu (Cu–Cl–Cu 177 to 180°). That count leaves out Rb.", "Its electrons could fill whole bands, but these overlap the next by at least 1.30 eV."], "on_the_method": {"known_error": "On compounds with a large volume per atom in our tests, it missed measured formation enthalpies by 0.06 eV per atom and volumes by 1.7% on average. Its competing phases and elements may have used any of our builds. Put on one zero, their energies agreed within 0.13 meV per atom in nine of ten, but about one magnetic run in fifty ended in another state."}}, "run_times": {"relaxation_and_ground_state": ["The learned potential PET-MAD, first guess at the structure, which DFT may not use (12 atoms): 12 s on 4 vCPUs (AMD EPYC).", "r²SCAN+rVV10 single point, 6 runs (12 atoms): from 9 s (72 k-points, light settings) to 24 s (288 k-points) on 4 vCPUs (Intel Xeon), summing to 1.9 min.", "r²SCAN+rVV10 single point, 7 runs (spin-polarised): from 10 s (24 atoms, 36 k-points, light settings) to 53 s (12 atoms, 288 k-points) on 16 vCPUs (Intel Xeon), summing to 2.2 min.", "r²SCAN+rVV10 relaxation, 7 runs (12 atoms, spin-polarised): from 12 s (128 k-points, 2 steps) to 57 s (288 k-points, 6 steps) on 16 vCPUs (Intel Xeon), summing to 2.5 min.", "r²SCAN+rVV10 single point (12 atoms, 288 k-points, spin-polarised): 4.1 min on 16 vCPUs (Intel Xeon).", "r²SCAN+rVV10 relaxation (12 atoms, 288 k-points, spin-polarised, 7 steps): 23 min on 16 vCPUs (Intel Xeon).", "r²SCAN+rVV10 single point with band energies (12 atoms, 288 k-points, bands at 91 k-points, spin-polarised): 42 s on 16 vCPUs (Intel Xeon).", "Together these used 8.9 vCPU-hours."]}}